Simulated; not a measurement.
{"formula": "RuRhGaSi", "space_group": "F-43m", "property": "Bader charges", "method": {"name": "r²SCAN, with Bader's analysis of the density", "program": "our DFT code", "known_error": "In our tests on over 100 crystals, our DFT code's and VASP's mean charges of an element differed by 0.01 e in the median, and by about 0.3 e at most, in perchlorates, where our DFT code's match a calculation with all the electrons."}, "notes": ["A Bader charge is not an oxidation state: in a salt it's usually smaller, and in an alloy it also counts how the atoms share the space.", "Our own script averages the atoms' charges, and gives any maximum of the density on a bond between two like atoms of a non-metal or metalloid to those atoms.", "Electrons between the atoms, as in an electride, count as an atom's unless the density has a maximum there."], "values": {"mean_charges_e": {"Ru": -0.63, "Rh": -0.72, "Ga": 0.69, "Si": 0.66}, "mean_basin_volumes_Å3": {"Ru": 15.7, "Rh": 15.5, "Ga": 10.1, "Si": 10.7}}, "structure": {"cell": {"a": 5.92}, "sites": [["Ru", "4a", 0, 0, 0], ["Rh", "4b", 0.5, 0.5, 0.5], ["Ga", "4c", 0.25, 0.25, 0.25], ["Si", "4d", 0.75, 0.75, 0.75]], "relaxed_in": "r²SCAN", "starting_structure": "a calculated one from the Alexandria database"}, "ground_state": {"method": "r²SCAN", "program": "our DFT code", "energy_above_hull_meV_per_atom": 88, "magnetic_order": "none"}, "run_times": {"this_property": ["Our DFT code, r²SCAN single point with Bader charges (4 atoms, 16×16×16 k-mesh): 17 s on 4 vCPUs (Intel Xeon)."]}}